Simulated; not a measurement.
{"formula": "Ba2MgSn3", "space_group": "Cm", "property": "band gap", "method": {"name": "HSE06, without phonons or spin–orbit coupling, but for the values that name the coupling", "program": "dft", "known_error": "In our tests HSE06 closed several narrow gaps, of up to 0.3 eV, and an optical one of 0.75 eV. A zero can also be false where the real crystal has a lower symmetry."}, "caution": "The crystal's structure or ground state is in some doubt; see the notes after the results.", "structure": {"cell": {"a": 13.345, "b": 4.881, "c": 8.41, "beta": 129.14}, "sites": [["Ba", "2a", 0, 0, 0], ["Ba", "2a", 0.4908, 0, 0.476], ["Mg", "2a", 0.2321, 0, 0.898], ["Sn", "2a", 0.2184, 0, 0.5497], ["Sn", "2a", 0.727, 0, 0.0526], ["Sn", "2a", 0.7979, 0, 0.4586]], "relaxed_in": "r²SCAN", "starting_structure": "a calculated one from the Alexandria database"}, "values": {"band_gap_eV": 0.0, "band_gap_with_spin_orbit_eV": 0.0}, "ground_state": {"method": "r²SCAN", "program": "dft", "energy_above_hull_meV_per_atom": 58, "band_gap_eV": 0.0, "band_gap_with_spin_orbit_eV": 0.0, "magnetic_order": "none"}, "notes_on_the_results": {"notes": ["The valence and conduction bands overlap, by at least 0.16 eV.", "When HSE06 is made self-consistent with spin–orbit coupling, any gap is still under 0.05 eV.", "The remaining notes are on the crystal's structure and ground state.", "The ground state's bands, in r²SCAN, touch or overlap only slightly, and that functional can close a real gap."]}, "run_times": {"this_property": ["HSE06 single point with band energies (6 atoms, 72 k-points, bands at 8 k-points): 42 s on 16 vCPUs (AMD EPYC).", "HSE06+SOC single point with band energies (6 atoms, 72 k-points, bands at 3 k-points): 3.4 min on 16 vCPUs (AMD EPYC).", "Together these used 65 vCPU-minutes."]}}